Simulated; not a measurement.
{"formula": "Pd(NH3)4Cl2·4NH3", "space_group": "P2_1/c", "property": "Bader charges", "method": {"name": "r²SCAN+rVV10, with Bader's analysis of the density", "program": "our DFT code", "known_error": "In our tests on over 100 crystals, our DFT code's and VASP's mean charges of an element differed by 0.01 e in the median, and by about 0.3 e at most, in perchlorates, where our DFT code's match a calculation with all the electrons."}, "notes": ["Sites are numbered by element in the order of the structure's list, and are given only where an element's atoms differ by 0.05 e or more.", "A Bader charge is not an oxidation state: in a salt it's usually smaller, and in an alloy it also counts how the atoms share the space.", "Our own script averages the atoms' charges, and gives any maximum of the density on a bond between two like atoms of a non-metal or metalloid to those atoms.", "The remaining notes are on the crystal's structure and ground state.", "In a crystal of molecules, the gap in r²SCAN+rVV10 was typically 35 to 45% narrower than by G₀W₀ in our tests."], "values": {"mean_charges_e": {"Pd": 0.74, "N": -1.15, "H": 0.42, "Cl": -0.78}, "charges_of_unlike_sites_e": {"H1": 0.4, "H2": 0.48, "H3": 0.42, "H4": 0.43, "H5": 0.39, "H6": 0.48, "H7": 0.38, "H8": 0.39, "H9": 0.43, "H10": 0.39, "H11": 0.43, "H12": 0.38}, "mean_basin_volumes_Å3": {"Pd": 23.3, "N": 17.4, "H": 3.6, "Cl": 32.8}}, "structure": {"cell": {"a": 7.618, "b": 10.022, "c": 10.541, "beta": 127}, "sites": [["Pd", "2a", 0, 0, 0], ["N", "4e", 0.1, 0.1629, 0.9402], ["N", "4e", 0.1813, 0.5769, 0.9589], ["N", "4e", 0.2612, 0.0209, 0.2343], ["N", "4e", 0.2895, 0.6795, 0.3062], ["H", "4e", 0.0229, 0.6088, 0.8977], ["H", "4e", 0.0321, 0.7181, 0.6516], ["H", "4e", 0.1924, 0.2254, 0.0355], ["H", "4e", 0.1945, 0.1363, 0.9053], ["H", "4e", 0.2036, 0.5042, 0.0346], ["H", "4e", 0.233, 0.517, 0.8123], ["H", "4e", 0.2779, 0.6549, 0.0273], ["H", "4e", 0.29, 0.5815, 0.281], ["H", "4e", 0.3047, 0.119, 0.2625], ["H", "4e", 0.3568, 0.6814, 0.4239], ["H", "4e", 0.3905, 0.5292, 0.7506], ["H", "4e", 0.3998, 0.7253, 0.2959], ["Cl", "4e", 0.38, 0.343, 0.2768]], "relaxed_in": "r²SCAN+rVV10", "starting_structure": "a measured one from the Crystallography Open Database"}, "ground_state": {"method": "r²SCAN+rVV10", "program": "our DFT code", "energy_above_hull_meV_per_atom": 0, "magnetic_order": "none"}, "notes_on_the_results": {"notes": ["The basins leave out 2% of the cell, where the density is under 0.001 electrons per bohr³."]}, "run_times": {"this_property": ["Our DFT code, r²SCAN+rVV10 single point with Bader charges (70 atoms, 60 k-points): 23 s on 16 vCPUs (AMD EPYC)."]}}